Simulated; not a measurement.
{"property": "how strain changes a hop's barrier", "host": "C54 TiSi2", "formula": "TiSi2", "defect": "an interstitial O", "symbol": "O_i", "method": "Plane-wave PAW DFT, in a supercell of 96 sites with 4×4×4 k-points, Methfessel–Paxton smearing of 0.2 eV and the defect's own symmetry, at 0 K and without vibrations, dispersion or spin–orbit coupling. The starts are the lowest form and the highest saddle of the lowest path for long-range travel that a search with elastic bands had found in r²SCAN, without strain and with an older build. PBEsol relaxed the atoms to 0.005 eV/Å without strain, and to 0.01 at each strain of the series. The saddle, to twice those forces, came from a minimum-mode search on 2×2×2 k-points that tested its curvature and order once but not its ends, and was mostly followed by relaxations across that mode and our own Newton steps along it. r²SCAN and RPBE each moved the atoms again, without strain. Each method has its own lattice and elastic constants, and its cutoff's middle is 510 eV in PBEsol, 570 eV in r²SCAN and 510 eV in RPBE. Each relaxed cell was searched for lower electronic states of that symmetry. A strained one starts from the unstrained structure and magnetic order, so another form may come lower under strain. Dipoles come from the stress less the perfect supercell's, averaged over the defect's own symmetry.", "known_error": "This kind missed its check against measurements. The main methods missed five measured migration volumes, all small and four of them in metals, by 93% of their mean size on average, and one in its sign. PBEsol came within 15% on average of ten activation volumes of diffusion in Cu, Ag, Au and Al, but those are mostly the vacancy's formation. Five interstitials' anisotropies at rest in bcc metals came within 4% on average, though four were measured only as one range. No compound or saddle's anisotropy was checked. The k-mesh suits the barrier and the migration volume, in which its error mostly cancels, but is coarse for each state's own relaxation volume and dipole. ", "definitions": "Strain and stress are positive in tension. The conventional cell's a lies along x and its b in the plane of x and y, and tensors are listed as xx, yy, zz, yz, xz and xy. The elastic dipole is minus the formation energy's slope in the strain, with the atoms' chemical potentials fixed. The relaxation volume is that energy's slope in the pressure, where 1 Å³ is 6.24 meV/GPa. It's the crystal's change of volume at a fixed number of sites. An atom's listed neighbours are only its nearest, and may leave out bonds that are over about a tenth longer. The barrier is the saddle's energy over the lowest form's, which needn't lie beside it, and leaves out the defect's formation. The migration dipole is the saddle's less the mean over the lowest form's orientations, and a positive migration volume means that pressure raises the barrier. Under biaxial strain the crystal is a film on the named plane with a free face, and under uniaxial stress a bar along the named direction with free sides, both by linear elasticity.", "notes": ["In this host the slopes under biaxial strain or uniaxial stress may depend on the k-mesh. In three of eight repeats on a finer k-mesh in non-cubic metals, a single defect's slope under biaxial strain or uniaxial stress moved by 12 to 17%, while its volume held.", "Another form lay within 0.15 eV of the lowest, and could fall below it under strain.", "Another path's top lay within 0.15 eV of this saddle, and could come lower under strain.", "Without strain, one such path runs only along one line, or any equivalent one, and the search found none as low that spreads further."], "host_crystal": {"space_group": "Fddd", "a_b_c_Å": {"PBEsol": [4.76, 8.179, 8.5], "r²SCAN": [4.779, 8.228, 8.52], "RPBE": [4.836, 8.32, 8.61]}, "volume_per_atom_Å3": {"PBEsol": 13.79, "r²SCAN": 13.96, "RPBE": 14.44}, "bulk_modulus_GPa": {"PBEsol": 151, "r²SCAN": 147, "RPBE": 134}, "elastic_constants_in_PBEsol_GPa": {"C11": 336, "C12": 31, "C13": 87, "C22": 338, "C23": 27, "C33": 428, "C44": 76, "C55": 111, "C66": 124}}, "lowest_form": {"structure_in_PBEsol": {"point_group_within_0.04_Å": "2", "in_words": "One O lies between the sites, with 2 Si at 1.75 Å, 1 Ti at 1.93 Å and 2 Ti at 2.31 Å. The host's other largest moves are Si by 0.37 Å and Si by 0.37 Å.", "nearest_atoms_Å": ["O 0.00 0.00 0.00", "Si -1.36 0.98 -0.54", "Si 1.36 -0.98 -0.54", "Ti 0.00 0.00 1.93", "Ti 1.15 1.98 -0.35", "Ti -1.15 -1.98 -0.35"]}, "Bader_charges_and_volumes_in_PBEsol": "O -1.68 e and 10.0 Å³; the perfect host's Si -0.54 e and 15.6 Å³; the perfect host's Ti +1.08 e and 10.2 Å³", "elastic_dipole_eV": {"PBEsol": [6.5, 3.6, 15.3, 0.0, 0.0, -4.2], "r²SCAN": [6.1, 4.5, 16.0, 0.0, 0.0, -3.4], "RPBE": [6.2, 4.8, 14.9, 0.0, 0.0, -3.2]}, "relaxation_volume_Å3": {"PBEsol": 8.1, "r²SCAN": 8.7, "RPBE": 9.4}}, "saddle": {"structure_in_PBEsol": {"point_group_within_0.04_Å": "1", "in_words": "One O lies between the sites, with 1 Si at 1.67 Å, 1 Ti at 1.86 Å and 1 Ti at 2.09 Å. The host's other largest moves are Si by 0.57 Å.", "nearest_atoms_Å": ["O 0.00 0.00 0.00", "Si 0.32 -1.62 0.22", "Ti 0.33 1.82 0.15", "Ti -0.82 -0.33 -1.90"]}, "Bader_charges_and_volumes_in_PBEsol": "O -1.49 e and 9.6 Å³", "elastic_dipole_eV": {"PBEsol": [6.5, 14.0, 7.0, -0.9, -4.2, 0.2], "r²SCAN": [7.2, 13.6, 8.0, -1.1, -3.8, 0.0], "RPBE": [7.2, 13.1, 7.6, -0.9, -3.3, -0.1]}, "relaxation_volume_Å3": {"PBEsol": 10.2, "r²SCAN": 10.9, "RPBE": 11.6}}, "hop": {"largest_moves_between_its_ends": "O by (0.9, -0.2, 0.3) Å", "barrier_eV": {"PBEsol": 0.41, "r²SCAN": 0.48, "RPBE": 0.36}, "migration_dipole_eV": {"PBEsol": [0.0, 10.3, -8.3, -0.9, -4.2, 0.2], "r²SCAN": [1.1, 9.1, -8.0, -1.1, -3.8, 0.0], "RPBE": [1.0, 8.3, -7.4, -0.9, -3.3, -0.1]}, "migration_volume_Å3": {"PBEsol": 2.0, "r²SCAN": 2.3, "RPBE": 2.1}, "slopes_of_the_barrier": {"meV_per_%_of_biaxial_strain": {"(0 0 1)": {"PBEsol": -125, "r²SCAN": -123, "RPBE": -112}}, "meV_per_%_of_strain_under_uniaxial_stress": {"[1 0 0]": {"PBEsol": -8, "r²SCAN": -22, "RPBE": -19}}}, "classical_rates_with_an_assumed_prefactor_of_1e13_per_s": {"at_400_°C": {"log10_of_hops_per_s": {"PBEsol": 10.0, "r²SCAN": 9.4, "RPBE": 10.3}, "factor_at_1_GPa_of_pressure": {"PBEsol": 0.8, "r²SCAN": 0.78, "RPBE": 0.79}, "range_of_the_methods_in_decades": 0.9}}}, "agreement_of_the_methods": "Each of the defect's volumes and slopes has 3 methods. Of the 5 that aren't close to zero, they agree on every sign, and their range is a median 12% of the largest size.", "series_in_PBEsol": {"hydrostatic_pressure": {"volume_change_%": [-1.5, 0.0, 1.5], "pressure_GPa": [2.35, 0.0, -2.19], "lowest_form": {"mean_distance_from_O_to_its_2_nearest_Si_Å": [1.748, 1.755, 1.762]}, "saddle": {"mean_distance_from_O_to_its_1_nearest_Si_Å": [1.669, 1.671, 1.673]}, "barrier_eV": [0.435, 0.406, 0.377]}, "biaxial_strain_on_(0 0 1)": {"strain_%": [-2.0, -1.0, 0.0, 1.0, 2.0], "stress_GPa": [-7.89, -3.73, 0.0, 3.33, 6.28], "volume_change_per_unit_strain": 1.73, "lowest_form": {"mean_distance_from_O_to_its_2_nearest_Si_Å": [1.741, 1.748, 1.755, 1.763, 1.772]}, "saddle": {"mean_distance_from_O_to_its_1_nearest_Si_Å": [1.653, 1.662, 1.671, 1.678, 1.682]}, "barrier_eV": [0.686, 0.538, 0.406, 0.286, 0.172]}, "uniaxial_stress_along_[1 0 0]": {"strain_%": [-1.0, 0.0, 1.0], "stress_GPa": [-3.27, 0.0, 3.06], "volume_change_per_unit_strain": 0.73, "lowest_form": {"mean_distance_from_O_to_its_2_nearest_Si_Å": [1.751, 1.755, 1.76]}, "saddle": {"mean_distance_from_O_to_its_1_nearest_Si_Å": [1.671, 1.671, 1.67]}, "barrier_eV": [0.414, 0.406, 0.396]}}, "run_times": ["PBEsol relaxation and search for lower states of the perfect supercell, in the DFT code (96 atoms): 94 s on 32 vCPUs (AMD EPYC).", "PBEsol relaxation and search for lower states, in the DFT code (97 atoms): 202 s on 32 vCPUs (AMD EPYC).", "PBEsol relaxations and searches for lower states under strain of the perfect supercell, in the DFT code, 3 runs (96 atoms): 203 to 363 s each on 32 vCPUs (AMD EPYC).", "PBEsol relaxations and searches for lower states under strain, in the DFT code, 3 runs (97 atoms): 374 to 813 s each on 32 vCPUs (AMD EPYC).", "PBEsol saddle search, in the DFT code (97 atoms): 144 s on 32 vCPUs (AMD EPYC).", "PBEsol saddle search and search for lower states, in the DFT code (97 atoms): 256 s on 32 vCPUs (AMD EPYC).", "PBEsol saddle searches and searches for lower states under strain, in the DFT code, 3 runs (97 atoms): 386 to 854 s each on 32 vCPUs (AMD EPYC).", "r²SCAN relaxation and search for lower states of the perfect supercell, in the DFT code (96 atoms): 141 s on 32 vCPUs (AMD EPYC).", "r²SCAN relaxation and search for lower states, in the DFT code (97 atoms): 381 s on 32 vCPUs (AMD EPYC).", "r²SCAN saddle search and search for lower states, in the DFT code (97 atoms): 411 s on 32 vCPUs (AMD EPYC).", "RPBE relaxation and search for lower states of the perfect supercell, in the DFT code (96 atoms): 83 s on 32 vCPUs (AMD EPYC).", "RPBE relaxation and search for lower states, in the DFT code (97 atoms): 249 s on 32 vCPUs (AMD EPYC).", "RPBE saddle search and search for lower states, in the DFT code (97 atoms): 252 s on 32 vCPUs (AMD EPYC)."]}